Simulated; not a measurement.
{"material": "amorphous SiO₂/largely crystalline HfO₂ with an oxide layer of 50% Ag and 50% Sn", "family": "dipole layers between amorphous silica and largely crystalline hafnia", "design": {"dopant": "Ag", "codopant": "Sn", "share": 50}, "added_cations_1e14_per_cm2": {"Ag": 3.63, "Sn": 3.63}, "method": "Learned potentials made this structure. NEP89 quenched the two films, and PET-MAD relaxed them, and then, with every mass set to 25 u, melted the middle of the stack at 5000 K, held it at 3200 K for 4.5 ps, cooled it to 1400 K in 9 ps and then to 100 K, and relaxed it. r²SCAN at 500 eV (PAW, Γ point, dipole correction) then relaxed it for up to 12 steps, towards 0.12 eV/Å. Atoms tagged 0 stayed where the potentials put them, and those tagged 2 moved as one body. The undoped stacks' and crystalline oxides' values were calculated beforehand in the DFT code, with the same PAW files. A threshold shift is the vacuum step of a blank, which is the same stack with a layer of HfO₂, less this stack's.", "check_against_measurements": "This method missed its check: for six elements, differences between mean shifts were 0.32 V off, where 0.25 was allowed and predicting no change gives 0.44. That supports a large change's direction, and not its size. The other quantities are unchecked. No measured shift was compared for Ag. No measured shift was compared for Sn.", "limits": "There is no silicon channel, gate metal or fixed charge, and the layer was put at the interface by hand. The potentials have no explicit long-range electrostatics. PET-MAD's energies favour large dipoles more than r²SCAN's do, so it probably exaggerates differences between layers. The slab's free faces can set its gap. The melt's height is fixed by an assumed volume for each oxide, which the added thickness mostly repeats.", "note": "This is one small glass. Its step scatters from glass to glass by 0.6 to 1.2 V, depending on the layer, so only the mean of many is a prediction. A state's shares are as the DFT code divides it among the atoms, and another division would give other shares.", "zero_of_the_shifts": "The blank only adds HfO₂ to HfO₂, which should shift nothing, yet its vacuum step lies 0.26 ± 0.05 V from that of the stack with no layer, for an unknown cause. So the zero of these shifts is unsure by about that much, and those from the blank were mostly more negative than the measured ones.", "threshold_shift_of_all_cells_V": {"mean": -0.548, "standard_error": 0.089, "cells": 108, "mean_from_the_stack_with_no_layer": -0.274}, "r2SCAN": {"vacuum_step_hafnia_less_silica_eV": 1.471, "slab_gap_eV": 1.85, "highest_filled_state_shares": {"Si": 0.0, "O": 0.84, "Hf": 0.05, "Sn": 0.0, "Ag": 0.1}, "lowest_empty_state_shares": {"Si": 0.04, "O": 0.54, "Hf": 0.02, "Sn": 0.22, "Ag": 0.18}, "threshold_shift_V": -1.868, "largest_force_left_eV_per_angstrom": 0.089, "dopants": {"Ag": {"effective_coordination_number": 3.97, "oxygen_bond_angstrom": 2.418, "share_of_its_oxygens_on_Si": 0.56, "share_of_its_oxygens_on_Hf": 0.5}, "Sn": {"effective_coordination_number": 4.88, "oxygen_bond_angstrom": 2.012, "share_of_its_oxygens_on_Si": 0.65, "share_of_its_oxygens_on_Hf": 0.41}}, "Si_O_Si_bridges": 39, "oxygens_on_one_Si": 18, "O_O_bonds": 0}, "structure_from_the_learned_potentials": {"cell_angstrom": [10.5, 10.5, 30.0], "elements": "Si O O Si Si Si Si O O Si Si O Si O O O O O O Si O O Si O O O O Si O Si O Si O O O O O O Si O O O Si O Si O Si Si O Si O Si Si O O Si O O O O O O O Si O Si O O O O O O O O O O Hf O O O O O O Hf Hf O Hf Hf Hf Hf O Hf O O Hf Hf Hf O O O O O O Hf Hf O O O O O O O Hf O O Hf O O O O O Hf O Hf O O O O O O O Hf O Hf O Hf Hf O O O Hf O Hf Hf O O Sn O O Ag Ag O Ag O Sn Sn Ag O O Sn O O", "tags": "111001111100101010001101100110101000101010111000011100101001101101110101111211211211111112111211211121221121112122111221211122121221121121112211111111111111111111", "positions_angstrom": [[1.607, 2.3, 14.206], [4.205, 4.437, 10.964], [5.236, 8.851, 14.251], [3.596, 3.694, 6.713], [5.059, 10.08, 8.533], [6.105, 10.243, 14.118], [1.879, 6.429, 16.813], [1.603, 0.16, 10.722], [7.756, 10.118, 14.359], [1.232, 7.192, 11.854], [6.963, 6.134, 8.3], [6.933, 4.547, 8.591], [0.269, 9.8, 10.98], [4.485, 0.013, 5.322], [8.518, 2.094, 12.644], [4.47, 0.942, 7.836], [1.94, 1.934, 12.647], [0.477, 1.61, 7.98], [4.698, 9.013, 7.385], [1.615, 8.083, 7.172], [5.087, 3.878, 13.536], [10.142, 5.714, 9.452], [4.222, 6.594, 6.666], [10.366, 3.889, 11.464], [7.924, 3.749, 10.821], [10.227, 4.294, 7.322], [6.672, 10.283, 8.699], [4.911, 9.749, 11.577], [2.18, 3.764, 14.492], [5.058, 1.201, 6.319], [8.54, 4.707, 13.274], [3.952, 9.093, 5.921], [9.819, 10.348, 9.755], [4.401, 7.62, 5.385], [2.312, 8.982, 5.962], [0.42, 6.954, 7.099], [2.507, 8.009, 12.39], [8.428, 6.353, 7.598], [4.257, 3.246, 9.82], [5.656, 6.439, 7.408], [0.503, 8.211, 10.807], [4.059, 3.789, 8.26], [2.662, 1.076, 11.514], [3.332, 2.047, 10.401], [7.183, 3.263, 9.495], [4.502, 2.638, 5.869], [7.608, 0.792, 7.8], [0.862, 3.185, 7.797], [8.03, 2.126, 8.672], [6.583, 7.183, 11.234], [4.058, 6.041, 13.353], [0.643, 4.759, 10.322], [9.959, 5.845, 7.838], [2.048, 3.235, 6.697], [10.022, 10.09, 12.362], [10.395, 0.1, 8.234], [6.821, 7.046, 9.641], [1.39, 3.783, 9.224], [3.802, 5.15, 6.064], [4.535, 9.947, 10.015], [3.646, 10.492, 12.268], [8.996, 0.065, 7.371], [2.264, 1.237, 15.191], [4.879, 4.978, 12.353], [0.916, 9.347, 7.972], [8.889, 3.592, 12.113], [5.76, 2.605, 9.879], [5.332, 8.179, 11.563], [6.688, 1.162, 6.484], [1.623, 5.807, 11.079], [2.917, 7.122, 7.58], [7.942, 7.672, 11.958], [3.467, 10.374, 20.473], [0.216, 9.579, 17.792], [6.485, 5.44, 18.737], [6.853, 0.183, 24.678], [8.022, 4.025, 19.205], [2.356, 8.978, 15.298], [8.783, 5.959, 23.038], [9.399, 7.578, 20.766], [6.215, 5.754, 11.89], [10.047, 3.919, 22.296], [0.257, 6.836, 13.102], [6.093, 1.05, 17.17], [3.162, 8.664, 19.378], [0.317, 6.831, 16.763], [1.58, 10.33, 16.383], [5.087, 3.831, 18.417], [0.281, 2.312, 21.42], [5.38, 5.759, 23.547], [6.283, 6.004, 21.811], [5.748, 2.103, 21.652], [8.92, 10.034, 19.973], [3.693, 9.35, 23.506], [7.146, 9.287, 19.076], [10.362, 5.871, 21.596], [7.719, 7.537, 22.331], [4.0, 2.337, 20.497], [5.66, 0.904, 15.127], [8.317, 0.544, 17.395], [6.765, 4.76, 24.521], [2.036, 4.821, 17.124], [0.485, 7.46, 22.801], [5.613, 9.802, 23.487], [5.412, 6.572, 20.102], [8.576, 8.057, 17.97], [7.527, 2.626, 22.588], [5.044, 8.083, 18.787], [2.886, 10.204, 17.965], [6.756, 8.137, 20.641], [2.105, 2.422, 22.422], [4.056, 4.999, 19.788], [2.857, 0.494, 22.25], [6.178, 7.83, 23.658], [1.206, 8.477, 20.121], [10.495, 7.62, 18.746], [3.741, 7.551, 21.091], [6.498, 0.215, 21.87], [4.739, 4.046, 22.524], [10.14, 10.096, 15.341], [3.626, 6.49, 24.049], [3.076, 4.058, 21.426], [2.353, 7.374, 18.027], [9.893, 0.735, 18.705], [8.661, 9.216, 22.949], [10.005, 0.751, 22.393], [1.055, 1.82, 17.793], [9.017, 2.346, 24.627], [6.381, 3.09, 19.944], [1.953, 5.585, 22.015], [4.573, 1.236, 23.074], [0.669, 3.981, 18.32], [9.545, 2.562, 19.684], [8.295, 0.875, 23.508], [10.493, 2.301, 14.394], [10.325, 9.25, 21.644], [8.419, 4.002, 23.722], [1.682, 3.271, 19.954], [1.0, 0.707, 20.237], [6.756, 2.93, 17.355], [2.576, 7.618, 22.805], [1.571, 9.549, 22.554], [2.762, 1.39, 19.129], [3.793, 4.686, 14.979], [8.662, 5.153, 20.523], [9.328, 4.176, 17.61], [9.43, 0.739, 13.838], [6.586, 9.32, 16.884], [0.462, 5.71, 19.437], [8.593, 5.743, 16.426], [7.832, 0.425, 10.952], [4.893, 4.81, 16.597], [7.029, 3.705, 15.197], [6.022, 0.37, 19.016], [8.852, 6.686, 13.389], [8.522, 9.206, 16.244], [5.838, 7.044, 16.736], [4.229, 2.104, 17.767], [6.11, 0.004, 12.43], [3.451, 7.952, 14.098], [8.244, 7.418, 15.096], [2.875, 6.496, 15.474]]}, "structure_after_r2SCAN": {"cell_angstrom": [10.5, 10.5, 30.0], "elements": "Si O O Si Si Si Si O O Si Si O Si O O O O O O Si O O Si O O O O Si O Si O Si O O O O O O Si O O O Si O Si O Si Si O Si O Si Si O O Si O O O O O O O Si O Si O O O O O O O O O O Hf O O O O O O Hf Hf O Hf Hf Hf Hf O Hf O O Hf Hf Hf O O O O O O Hf Hf O O O O O O O Hf O O Hf O O O O O Hf O Hf O O O O O O O Hf O Hf O Hf Hf O O O Hf O Hf Hf O O Sn O O Ag Ag O Ag O Sn Sn Ag O O Sn O O", "tags": "111001111100101010001101100110101000101010111000011100101001101101110101111211211211111112111211211121221121112122111221211122121221121121112211111111111111111111", "positions_angstrom": [[1.689, 2.233, 14.098], [4.255, 4.42, 10.907], [5.457, 8.67, 14.157], [3.596, 3.694, 6.713], [5.059, 10.08, 8.533], [6.287, 10.083, 14.064], [2.139, 6.152, 16.71], [1.713, 0.066, 10.588], [7.942, 10.0, 14.26], [1.362, 7.162, 11.795], [6.963, 6.134, 8.3], [6.933, 4.547, 8.591], [0.367, 9.754, 10.928], [4.485, 0.013, 5.322], [8.64, 2.036, 12.606], [4.47, 0.942, 7.836], [1.852, 1.815, 12.519], [0.477, 1.61, 7.98], [4.698, 9.013, 7.385], [1.615, 8.083, 7.172], [5.236, 3.738, 13.401], [10.148, 5.714, 9.451], [4.222, 6.594, 6.666], [10.411, 3.899, 11.453], [7.976, 3.704, 10.805], [10.227, 4.294, 7.322], [6.672, 10.283, 8.699], [4.957, 9.695, 11.565], [2.329, 3.685, 14.256], [5.058, 1.201, 6.319], [8.594, 4.665, 13.24], [3.952, 9.093, 5.921], [9.859, 10.329, 9.755], [4.401, 7.62, 5.385], [2.312, 8.982, 5.962], [0.42, 6.954, 7.099], [2.662, 7.921, 12.33], [8.428, 6.353, 7.598], [4.28, 3.218, 9.8], [5.656, 6.439, 7.408], [0.612, 8.17, 10.749], [4.059, 3.789, 8.26], [2.7, 1.009, 11.443], [3.359, 2.017, 10.356], [7.197, 3.26, 9.495], [4.502, 2.638, 5.869], [7.608, 0.792, 7.8], [0.862, 3.185, 7.797], [8.03, 2.126, 8.672], [6.647, 7.149, 11.21], [4.239, 5.924, 13.298], [0.67, 4.766, 10.311], [9.959, 5.845, 7.838], [2.048, 3.235, 6.697], [10.167, 10.055, 12.319], [10.395, 0.1, 8.234], [6.862, 7.071, 9.61], [1.39, 3.783, 9.224], [3.802, 5.15, 6.064], [4.55, 9.889, 10.005], [3.712, 10.485, 12.237], [8.996, 0.065, 7.371], [2.409, 1.162, 15.026], [5.013, 4.878, 12.279], [0.916, 9.347, 7.972], [8.95, 3.544, 12.092], [5.782, 2.579, 9.852], [5.381, 8.121, 11.522], [6.688, 1.162, 6.484], [1.712, 5.783, 10.998], [2.917, 7.122, 7.58], [8.015, 7.629, 11.925], [3.813, 10.059, 20.308], [0.496, 9.31, 17.594], [6.826, 5.168, 18.579], [7.24, -0.145, 24.529], [8.369, 3.742, 19.051], [2.604, 8.866, 15.156], [9.17, 5.631, 22.889], [9.778, 7.256, 20.619], [6.324, 5.681, 11.784], [10.434, 3.591, 22.148], [0.372, 6.785, 13.023], [6.387, 0.798, 17.087], [3.505, 8.378, 19.198], [0.59, 6.567, 16.65], [1.846, 10.213, 16.266], [5.428, 3.573, 18.291], [0.674, 1.996, 21.295], [5.768, 5.431, 23.398], [6.647, 5.691, 21.649], [6.14, 1.779, 21.496], [9.278, 9.736, 19.86], [4.081, 9.022, 23.357], [7.456, 9.04, 18.997], [10.747, 5.54, 21.468], [8.107, 7.209, 22.183], [4.366, 2.001, 20.38], [5.812, 0.716, 15.077], [8.648, 0.349, 17.32], [7.153, 4.432, 24.373], [2.335, 4.529, 16.932], [0.873, 7.132, 22.653], [6.0, 9.474, 23.338], [5.76, 6.295, 19.976], [8.862, 7.819, 17.867], [7.914, 2.298, 22.439], [5.403, 7.811, 18.637], [3.199, 9.93, 17.799], [7.114, 7.827, 20.509], [2.492, 2.094, 22.274], [4.425, 4.699, 19.678], [3.245, 0.166, 22.101], [6.566, 7.502, 23.509], [1.543, 8.235, 19.937], [10.796, 7.345, 18.647], [4.084, 7.254, 20.912], [6.886, -0.113, 21.722], [5.126, 3.718, 22.376], [10.372, 9.981, 15.215], [4.014, 6.163, 23.901], [3.464, 3.733, 21.299], [2.671, 7.061, 17.913], [10.241, 0.45, 18.62], [9.049, 8.888, 22.8], [10.393, 0.423, 22.244], [1.4, 1.522, 17.645], [9.405, 2.018, 24.478], [6.734, 2.816, 19.803], [2.341, 5.257, 21.866], [4.961, 0.909, 22.925], [0.991, 3.683, 18.199], [9.948, 2.309, 19.523], [8.682, 0.547, 23.359], [10.587, 2.261, 14.391], [10.71, 8.93, 21.532], [8.807, 3.674, 23.574], [2.065, 2.965, 19.801], [1.359, 0.418, 20.083], [7.085, 2.67, 17.234], [2.964, 7.29, 22.656], [1.959, 9.221, 22.405], [3.124, 1.102, 19.006], [3.966, 4.491, 14.902], [9.046, 4.839, 20.37], [9.675, 3.915, 17.451], [9.567, 0.677, 13.816], [6.898, 9.155, 16.786], [0.835, 5.421, 19.278], [8.891, 5.565, 16.376], [7.918, 0.36, 10.987], [5.174, 4.526, 16.444], [7.285, 3.58, 15.157], [6.33, 0.129, 18.942], [8.978, 6.629, 13.316], [8.847, 9.043, 16.197], [6.195, 6.767, 16.618], [4.558, 1.845, 17.65], [6.19, -0.083, 12.386], [3.667, 7.781, 14.018], [8.49, 7.302, 15.061], [3.118, 6.319, 15.386]]}, "run_times": ["melt and quench of 2 cells with the learned potential PET-MAD, 64 runs (162 atoms): 2,588 to 4,811 s each on 4 vCPUs (AMD EPYC, Intel Xeon).", "r²SCAN relaxation, 127 runs (162 atoms): 123 to 1,212 s each on 16 vCPUs (AMD EPYC, Intel Xeon).", "HSE06 single point, 3 runs (162 atoms): 427 to 565 s each on 16 vCPUs (AMD EPYC)."]}